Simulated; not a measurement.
{"formula": "Sr4CaTe5", "space_group": "I4/mmm", "property": "orbital make-up of the electronic states", "method": {"name": "r²SCAN+rVV10, with Löwdin's projections of the states", "program": "our DFT code", "known_error": "In our tests on 61 crystals, our DFT code and VASP agreed within 0.05 eV on a centre and 1 point on a share nine times in ten, but another choice of orbitals often changes a share by 10 to 60% of itself, and typically moves a centre by 0.1 eV, or by 0.3 for an early metal's d and 0.7 for a metal's p."}, "notes": ["Our DFT code projects the states on free atoms' orbitals, made orthogonal by Löwdin's method, and our own script averages over energy, so counts and shares are approximate.", "A shell's centre is the mean energy of the middle 80% of its filled states, over all its element's atoms, and its marks are the means around their 10% and 90% points. Its count includes its share of the bonds, so a formally empty shell has one too.", "Energies are from the valence-band top, and states are counted down to −17 eV. A shell may have gaps between its marks, so its centre is a mean and needn't be a level. Weight in a distant band can pull a mark far out, and the centre too.", "The shares of the highest filled and the lowest empty state are means over any states that are degenerate with them. Those within 0.3 eV can differ, since a flatter band nearby can outweigh that state.", "The rest of the states lies in shells that aren't named, such as most elements' outer s, or in no orbital, as between the atoms. Most metals' empty p shells aren't projected on, so their neighbours' counts and shares take in part of that weight.", "The empty d shells of Sr and Ca are projected on for the shares, and not for the counts.", "The d shells of Sr and Ca are wide enough to take in part of the neighbours' states, so their weight in the filled states can be too high.", "These states are calculated without spin–orbit coupling, which would split Te 5p.", "The remaining notes are on the crystal's structure and ground state.", "The gap in r²SCAN+rVV10 is typically 20 to 30% too narrow, by our tests.", "With spin–orbit coupling a gap in r²SCAN+rVV10 is usually too narrow, so it needn't be nearer the real one than the gap without."], "structure": {"cell": {"a": 4.676, "c": 33.005}, "sites": [["Sr", "4e", 0, 0, 0.199], ["Sr", "4e", 0, 0, 0.4011], ["Ca", "2a", 0, 0, 0], ["Te", "2b", 0, 0, 0.5], ["Te", "4e", 0, 0, 0.0974], ["Te", "4e", 0, 0, 0.3002]], "relaxed_in": "r²SCAN+rVV10", "starting_structure": "a calculated one from the Alexandria database"}, "values": {"filled_shells": {"Te 5s": {"electrons_per_atom": 1.8, "centre_eV": -9.79, "lower_mark_eV": -10.0, "upper_mark_eV": -9.7}, "Te 5p": {"electrons_per_atom": 5.4, "centre_eV": -1.37, "lower_mark_eV": -2.3, "upper_mark_eV": -0.7}}, "shares_within_0.3_eV_of_the_valence_band_top_percent": {"Te 5p": 93, "Sr 4d": 5, "Ca 3d": 1, "the rest": 1}, "shares_within_0.3_eV_of_the_conduction_band_bottom_percent": {"Sr 4d": 80, "Ca 3d": 14, "Te 5p": 2, "the rest": 4}, "shares_of_the_highest_filled_state_percent": {"Te 5p": 99, "the rest": 1}, "shares_of_the_lowest_empty_state_percent": {"Sr 4d": 86, "Ca 3d": 11, "the rest": 3}}, "ground_state": {"method": "r²SCAN+rVV10", "program": "our DFT code", "energy_above_hull_meV_per_atom": 10, "magnetic_order": "none"}, "run_times": {"this_property": ["Our DFT code, r²SCAN+rVV10 single point with density of states, 2 runs (10 atoms, 6×6×6 k-mesh, 12×12×12 k-mesh for the density of states): 36 to 39 s each on 16 vCPUs (AMD EPYC).", "Of these, the runs added for the analysis of the shells (methods run: r²SCAN+rVV10) used 9.6 vCPU-minutes.", "Of these, the runs added for the analysis of the band edges (methods run: r²SCAN+rVV10) used 10 vCPU-minutes.", "A calculation may also rest on runs that weren't added for it."]}}